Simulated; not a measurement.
{"formula": "Sr3ZnPtO6", "space_group": "R-3c", "property": "point defect", "of": {"defect": "interstitial H"}, "method": {"name": "r²SCAN supercell at one k-point, searched from several starting structures in PBEsol, corrected for its size, and set against HSE06's band edges", "program": "VASP 6.6.1, with our DFT code for the band edges and the permittivity, and pydefect 0.10.1 for the correction"}, "notes": ["Charges from +1 to −1 were calculated, in a supercell of 66 atoms whose images lie 9.6 Å apart. There, at one mean-value k-point, away from Γ, VASP relaxed eleven defect structures with PBEsol, and then, with r²SCAN, the best at each charge that the defect held. A relaxation stops, often at its first step in the second functional, once it is predicted to gain under 4 meV more in the first or 8 meV in the second, and that gain is counted. One that runs out of steps may have up to 50 meV left. The size correction (after Kumagai and Oba) uses a static permittivity of 12.9 to 13.5 by axis.", "The band edges are HSE06's, by our DFT code, 4.4 eV apart. Aligned by the mean electrostatic potential, HSE06's valence-band top lies 0.88 eV below r²SCAN's, and its conduction-band bottom 0.47 eV above r²SCAN's, whose gap is 3.04 eV with the supercell's settings. These values leave out spin–orbit coupling, which narrows the ground state's gap by 0.07 eV. Unless it is said below, a deep level stays put while those edges move, so its depth changes by that edge's shift.", "Only its likeliest places were calculated, so a lower one may have been missed. Only the nearest neighbours are listed, so longer bonds may be left out.", "The remaining notes are on the crystal's structure and ground state.", "In our tests on compounds of Rh, Ir, Pd, Pt or Au with oxygen or a halogen, the gap in r²SCAN was typically 30 to 50% narrower than HSE06's, which may itself be too wide."], "caution": "Some of these results are doubtful; see the notes after them.", "structure": {"cell": {"a": 9.602, "c": 11.245}, "sites": [["Sr", "18e", 0.3644, 0, 0.25], ["Zn", "6a", 0, 0, 0.25], ["Pt", "6b", 0, 0, 0], ["O", "36f", 0.0202, 0.1727, 0.3861]], "relaxed_in": "r²SCAN", "starting_structure": "a measured one from the Crystallography Open Database"}, "values": {"stable_charges": null, "transition_levels": null, "formation_energy_with_fermi_level_at_valence_band_top_eV": null, "formation_energy_with_fermi_level_in_mid_gap_eV": null}, "ground_state": {"method": "r²SCAN", "program": "our DFT code", "energy_above_hull_meV_per_atom": 0, "magnetic_order": "none"}, "notes_on_the_results": {"notes": ["The defect's levels aren't settled, since at a charge of −1 a run didn't finish or didn't settle.", "The study goes on without counting those runs of the defect, so none of the numbers below is settled. As the Fermi level rises through the gap, the defect's charge goes from +1 to −1. (+1/−1) lies 2.38 eV above the valence-band top and 2.01 eV below the conduction-band bottom. It takes more than one electron at once (negative U), and there the charge 0 lies 0.33 eV higher. A missing state could only deepen the donor level.", "At a charge of +1, it has 1 O at 1.03 Å. At a charge of −1, it has 1 O at 1.04 Å, and one O atom has moved 1.2 Å off its site.", "Formation energy, not settled: 1.94 eV with the Fermi level in mid-gap (−0.26 eV at the valence-band top and 0.11 eV at the conduction-band bottom), under the conditions of growth that favour the defect most, with a chemical potential, counted from the element at 0 K, of −1.08 eV for H, in equilibrium with solid Pt₇Zn (structure by analogy), solid Sr(OH)₂ from the Materials Project and solid SrZnO₂ from the Materials Project. Steam and other gaseous compounds are counted only as solids at 0 K, so in a crystal that hydrogen reduces easily the true energy is higher. Where the energy is below zero, the defect would form until it had moved the Fermi level. From H₂ gas at 1000 K and 1 bar, whatever else that would form, H⁺ costs −0.63 eV with the Fermi level at the valence-band top.", "At a charge of 0 the defect can capture an electron from the conduction-band bottom, which frees 2.34 eV. Its luminescence isn't settled, since its levels aren't, so these numbers are only for information. The atoms then rearrange, by 9.8 amu^½ Å in mass-weighted distance, and give 2.02 eV to phonons, so the emission peaks at 0.32 eV. Of that relaxation, 0.17 eV is the correction for the cell's size, mostly for the ions' polarisation beyond it. The motion and its forces are only those within the cell. An atom moves by 1.5 Å or more, so that distance is too long if a like site lies nearer. By the forces that set off that motion, the phonons' mean energy is 32 meV, and so the Huang–Rhys factor is 63. That makes the band 0.60 eV wide at half its height in the cold, and 0.81 eV at 300 K. The two states' parabolas cross 0.01 eV up, which is the classical barrier to capture without light. Any error in HSE06's gap passes into these energies. This capture is at the level (0/−1), 2.06 eV above the valence-band top and 2.34 eV below the conduction-band bottom. That isn't among the levels above, since the state at a charge of 0 misses being stable by 0.33 eV where it comes nearest. In that state, with one unpaired electron and 59% of the atoms' spin on one Pt, it has 1 O at 1.02 Å.", "At a charge of −1 at least one starting structure didn't settle, or rearranged the whole cell, and is left out."], "on_the_method": {"known_error": "This sort of defect wasn't checked systematically, but donors' levels deeper than 0.1 eV were 0.4 eV from measured ones on average, and anion vacancies' 0.6 eV; formation energies were 0.5 eV off for Schottky and Frenkel pairs, nearly all in halides, and a like calculation of neutral oxygen vacancies was 0.8 eV off."}}, "run_times": {"this_property": ["Our DFT code, r²SCAN single point (22 atoms, 32 k-points): 11 s on 4 vCPUs (Intel Xeon).", "Our DFT code, HSE06 single point with band energies (22 atoms, 3×3×3 k-mesh, bands at 2 k-points): 35 s on 16 vCPUs (AMD EPYC).", "Our DFT code, r²SCAN single point with band energies (22 atoms, 80 k-points, bands at 4 k-points): 19 s on 4 vCPUs (Intel Xeon).", "Our DFT code, r²SCAN DFPT Γ-point phonons, permittivity and Born charges with their ground state (22 atoms, 32 k-points, further k-points of its own for the field's response): 57 s on 16 vCPUs (Intel Xeon).", "pydefect, finite-size charge corrections, 12 runs: 2 to 3 s each on 4 vCPUs (AMD EPYC), summing to 27 s.", "Its runs, timed or not, include those on the perfect crystal, and any on an element, but not those behind its hull of competing phases."]}}